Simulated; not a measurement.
{"material": "amorphous C₄₆H₃₂Si₂₂ at 2.333 g/cm³", "nominal_atomic_percent": {"C": 46.0, "H": 32.0, "Si": 22.0}, "how_its_cells_were_made": "Learned potentials (NEPs) cooled 6 melts of about 130 atoms (starting temperature 3700 to 4000 K) at 8.1 to 8.8 K/ps, at the stated density. Of several coolings of each, the amorphous one of lowest energy was annealed by the learned potential PET-MAD. The amorphous ones were 6 from the NEP fitted to PBEsol. VASP, in r²SCAN+rVV10 without spin, then relaxed each glass's atoms at 0 K. Springs hindered gas molecules from forming while it was hot. The density is an input. So fast a quench leaves far more dangling bonds than a real film has, and the composition may really crystallise or unmix.", "cell": "Number 6 of 6. One cell's values scatter about the glass's.", "atoms_in_the_cell": {"C": 60, "H": 42, "Si": 29}, "structure": {"method": "A learned potential's quench, last relaxed in r²SCAN+rVV10 by our DFT code.", "cubic_cell_side_angstrom": 10.394, "positions_angstrom": {"C": [[6.14, 2.3, 8.52], [1.07, 6.56, 0.6], [9.41, 0.44, 7.3], [8.27, 6.81, 1.35], [2.91, 10.05, 6.94], [9.75, 3.16, 8.35], [3.2, 5.17, 8.82], [5.63, 2.2, 5.84], [7.33, 9.36, 2.21], [7.87, 0.87, 9.5], [8.99, 4.21, 1.6], [10.23, 0.73, 8.54], [3.97, 2.49, 2.09], [9.08, 2.01, 5.53], [0.41, 2.18, 8.46], [5.31, 7.01, 2.95], [1.56, 2.47, 7.47], [0.83, 7.43, 5.89], [4.07, 1.97, 5.95], [0.66, 5.86, 3.31], [1.79, 3.74, 0.72], [8.45, 1.6, 6.88], [6.29, 3.23, 1.63], [6.18, 4.64, 2.42], [2.74, 7.83, 3.36], [9.37, 1.21, 2.39], [5.4, 5.91, 1.78], [0.01, 4.61, 6.14], [3.88, 5.68, 1.49], [1.58, 0.68, 4.39], [4.51, 9.82, 1.44], [3.48, 1.32, 9.55], [6.44, 1.94, 2.65], [7.74, 5.28, 8.52], [7.74, 4.17, 7.37], [1.43, 0.67, 1.19], [8.41, 2.84, 7.93], [4.66, 10.09, 4.08], [6.04, 7.97, 9.95], [10.36, 8.78, 2.62], [6.21, 9.68, 7.05], [5.19, 5.38, 6.58], [5.48, 4.12, 3.65], [2.74, 4.82, 5.74], [8.1, 6.0, 4.51], [4.03, 3.63, 3.21], [9.3, 9.28, 10.13], [3.91, 5.83, 5.8], [10.16, 4.52, 8.68], [9.31, 0.41, 9.79], [0.82, 3.06, 3.46], [7.6, 2.35, 9.13], [3.32, 4.95, 2.79], [6.87, 5.0, 9.75], [8.37, 3.08, 4.65], [9.16, 5.56, 9.09], [0.58, 5.06, 7.53], [4.98, 2.91, 0.97], [6.84, 0.61, 0.18], [1.56, 2.26, 4.46]], "H": [[1.06, 7.33, 10.19], [1.91, 9.62, 7.06], [2.29, 8.43, 4.16], [4.58, 3.79, 0.45], [5.55, 9.34, 6.26], [5.01, 7.86, 9.6], [7.15, 8.89, 3.18], [10.25, 7.43, 6.4], [6.26, 7.16, 3.45], [0.68, 0.03, 8.59], [5.86, 4.66, 9.48], [3.74, 9.82, 0.68], [6.68, 8.12, 9.09], [1.58, 7.7, 6.64], [3.63, 9.36, 7.38], [9.98, 5.72, 3.32], [8.76, 6.87, 4.59], [10.09, 0.24, 6.47], [5.74, 9.44, 8.0], [6.08, 5.71, 6.03], [4.19, 4.74, 8.98], [7.1, 6.37, 4.75], [9.93, 8.56, 3.61], [8.88, 9.89, 7.44], [10.32, 8.9, 9.97], [1.74, 10.18, 0.63], [0.67, 6.13, 7.65], [7.59, 0.25, 8.64], [9.5, 6.52, 8.68], [7.39, 6.2, 8.03], [3.18, 0.27, 9.63], [0.93, 0.26, 5.18], [3.52, 6.72, 1.56], [9.2, 1.08, 4.96], [3.55, 6.72, 6.34], [8.69, 8.74, 9.38], [7.14, 9.1, 6.98], [3.38, 6.17, 8.39], [5.61, 10.13, 4.61], [5.34, 4.89, 4.4], [0.8, 8.25, 5.17], [5.26, 5.97, 7.5]], "Si": [[6.58, 1.14, 7.01], [5.94, 3.63, 7.1], [9.45, 2.95, 3.0], [2.54, 5.3, 0.16], [10.15, 1.36, 0.73], [6.16, 9.4, 0.75], [2.62, 2.07, 0.83], [6.62, 6.47, 0.45], [1.1, 5.7, 5.13], [3.14, 3.18, 4.85], [0.36, 3.28, 10.12], [4.32, 8.66, 2.87], [1.18, 7.36, 2.38], [3.09, 1.43, 7.63], [3.83, 6.35, 3.94], [4.83, 0.91, 2.61], [6.53, 2.73, 4.3], [9.59, 5.77, 0.56], [2.22, 4.29, 7.49], [3.32, 0.3, 5.21], [0.59, 0.18, 2.78], [7.62, 0.76, 1.99], [5.28, 1.64, 9.98], [1.54, 4.41, 2.55], [7.61, 3.56, 0.34], [8.84, 8.57, 1.5], [0.47, 2.77, 5.89], [7.93, 5.46, 2.65], [8.6, 4.61, 5.7]]}}, "density": {"method": "It's an input.", "g_per_cm3": 2.33}, "pressure": {"method": "The static pressure at that density, in r²SCAN+rVV10 by our DFT code.", "known_error": "It was within 1.5 GPa of VASP's in 19 films. It depends on the quench, and isn't a prediction of a deposited film's stress.", "gpa": 3.0}, "thermal_conductivity": {"method": "Calculated by the harmonic theory of Allen and Feldman, in r²SCAN+rVV10 without spin, by our plane-wave PAW DFT code. That relaxed the cell's atoms again at its volume, to 0.003 eV/Å, and found its force constants by perturbation theory, at 500 eV and the k-point (¼, ¼, ¼). They were interpolated to 4×4×4 wavevectors. The long-ranged forces of the Born charges are left out in this cell, where the filled and empty levels at that k-point, which may be a defect's, lie within 0.5 eV, and the levels there are smeared by 0.05 eV. A mode's diffusivity sums its couplings to the others by the heat flux, and we gave that sum's delta function a Gaussian's standard deviation of 1.9 meV, which is four spacings of the lower half of the modes. The modes have Bose–Einstein statistics, and the structure is frozen at every temperature. Anharmonicity, the long free paths of sound waves, any electrons' heat and a film's interfaces are left out.", "known_error": "It failed its check, and can read far too low. For 17 films of silicon nitride, silicon and carbon at room temperature, it gave a median 0.7 of the measured value, and 0.4 to 1.0 for eight in ten. It told them apart no better than one constant does. Hydrogenated silicon came out at a third of the measured value, and a bulk diamond-like carbon at under a tenth. Three carbon films read 0.8 to 1.5 at room temperature, and 0.4 to 0.9 at 100 K.", "cautions": ["Some of these results are doubtful; see the notes after them."], "at_300_k_w_per_m_k": 0.936, "along_x_y_and_z_at_300_k_w_per_m_k": [1.03, 0.777, 0.999], "by_temperature_w_per_m_k": {"100 K": 0.372, "150 K": 0.581, "200 K": 0.738, "250 K": 0.852, "300 K": 0.936, "400 K": 1.05, "500 K": 1.11, "600 K": 1.15}, "notes_on_the_results": {"cautions": ["In this cell, halving or doubling the Gaussian changes the value at 100 K by 25%."]}}, "run_times": ["r²SCAN+rVV10 relaxation, perturbation theory and Allen–Feldman sums in our DFT code (131 atoms): 526 s on 16 vCPUs (AMD EPYC)."]}